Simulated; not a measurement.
{"formula": "Cs3AcAs2O6", "space_group": "P-3m1", "property": "relaxed structure and formation energy", "method": {"name": "r²SCAN", "program": "dft", "known_error": "On oxides and halides in our tests, it missed measured formation enthalpies by 0.07 eV per atom and volumes by 1% on average."}, "notes": ["A learned potential took the relaxation's first steps, and DFT finished it. No distortion of lower symmetry was looked for, except any that an order of spins or orbitals brings, so the crystal may be unstable against one.", "The values with spin–orbit coupling rest on a further run, with no atom moved. All the others leave it out.", "The hull is built from a list of measured and predicted phases of these elements, in the same method. Most of those were relaxed by a learned potential and then loosely by DFT, which in a few left the potential's cell as it was.", "A label such as Cs1 counts that element's sites, in the structure's order.", "The formation energy is relative to bcc Cs, fcc Ac, black As (not its usual form) and O₂ molecules.", "Our list of phases has no other structure of this formula, so none was compared.", "Actinium has no stable isotope, so this crystal is radioactive.", "The gap in r²SCAN is typically 20 to 30% too narrow, by our tests."], "structure": {"cell": {"a": 6.299, "c": 7.921}, "sites": [["Cs", "1a", 0, 0, 0], ["Cs", "2d", "1/3", "2/3", 0.3168], ["Ac", "1b", 0, 0, 0.5], ["As", "2d", "1/3", "2/3", 0.7796], ["O", "6i", 0.188, 0.812, 0.6803]], "relaxed_in": "r²SCAN", "before_relaxation": {"source": "a calculated one from the Alexandria database", "space_group": "P-3m1", "cell": {"a": 6.373, "c": 8.034}, "sites": [["Cs", "1a", 0, 0, 0], ["Cs", "2d", "1/3", "2/3", 0.3178], ["Ac", "1b", 0, 0, 0.5], ["As", "2d", "1/3", "2/3", 0.7772], ["O", "6i", 0.1864, 0.8136, 0.6788]]}}, "values": {"formation_energy_eV_per_atom": -2.157, "energy_above_hull_meV_per_atom": 0, "cohesive_energy_eV_per_atom": 4.52, "band_gap_eV": 3.81, "gap_is_direct": false, "least_direct_gap_eV": 3.9, "density_g_per_cm3": 5.32, "volume_Å3_per_atom": 22.68, "magnetic_order": "none", "formation_energy_with_spin_orbit_eV_per_atom": -2.155, "band_gap_with_spin_orbit_eV": 3.79, "least_direct_gap_with_spin_orbit_eV": 3.88, "dimensions_of_bonding": 3, "is_polar": false, "nearest_neighbours_Å": {"As–O": 1.77, "Ac–O": 2.5, "Cs–O": 3.16}, "neighbours": {"Cs1": "6 O at 3.26 Å", "Cs2": "9 O (6 at 3.16 and 3 at 3.29 Å), 5 As (1 at 3.67, 3 at 3.72 and 1 at 4.26 Å) and 3 Ac at 3.92 Å", "Ac": "6 O at 2.50 Å [AcO₆ octahedron]", "As": "3 O at 1.77 Å and 8 Cs at 3.67 to 4.26 Å", "O": "1 As at 1.77 Å, 1 Ac at 2.50 Å and 4 Cs (2 at 3.16, 1 at 3.26 and 1 at 3.29 Å)"}, "lowest_mixture_of_other_formulas": [{"formula": "Cs3AsO4", "space_group": "Pnma", "share_of_atoms": 0.595, "formation_energy_eV_per_atom": -1.858, "structure_is_from": "the Materials Project"}, {"formula": "AcAsO3", "space_group": "P2_1/m", "share_of_atoms": 0.259, "formation_energy_eV_per_atom": -2.711, "structure_is_by_analogy": true}, {"formula": "Ac2O3", "space_group": "P-3m1", "share_of_atoms": 0.079, "formation_energy_eV_per_atom": -3.6, "structure_is_from": "the Materials Project"}, {"formula": "Cs2As3", "space_group": "Fmmm", "share_of_atoms": 0.068, "formation_energy_eV_per_atom": -0.59, "structure_is_from": "the Materials Project"}], "energy_above_that_mixture_meV_per_atom": -26}, "notes_on_the_results": {"notes": ["Through its 6 O, Ac shares corners with 6 As. Through its 3 O, As shares corners with 3 Ac. That count leaves out Cs.", "The relaxed crystal is itself among the listed phases, one from Alexandria.", "No moments survive from a start with parallel spins.", "The band gap is indirect, from L to Γ. The least direct gap lies at Γ."]}, "run_times": {"relaxation_and_ground_state": ["The learned potential PET-MAD, first guess at the structure, which DFT may not use (12 atoms): 12 s on 4 vCPUs (Intel Xeon).", "r²SCAN single point, 3 runs (12 atoms): from 11 s (36 k-points) to 30 s (36 k-points, spin-polarised) on 4 vCPUs (Intel Xeon), summing to 66 s.", "r²SCAN relaxation (12 atoms, 36 k-points, 6 steps): 41 s on 4 vCPUs (Intel Xeon).", "r²SCAN single point with band energies, 2 runs (12 atoms, 36 k-points): 20 s (bands at 51 k-points) and 27 s (bands at 30 k-points) on 4 vCPUs (Intel Xeon).", "r²SCAN+SOC single point with band energies (12 atoms, 36 k-points, bands at 9 k-points): 45 s on 16 vCPUs (Intel Xeon).", "Together these used 23 vCPU-minutes."]}}